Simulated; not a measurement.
{"subject": "A step of wet etching: the Si–O bond of Si(OH)₃–OSiH₃, attacked in water by water, with 2 further water molecules", "context": "The cluster is a free molecule that stands for one site of SiO₂, with no lattice to hold it. The etchant is met in rinses and every aqueous bath. Clusters and etchants are crossed systematically, so this needn't be a workable etch, and one step's rate isn't a film's etch rate.", "cluster_smiles": "O[Si:1](O)(O)[O:2][SiH3]", "etchant_smiles": "[OH2:3]", "numbered_atoms": "1 is the centre, 2 leaves it, and 3 or an atom like it attacks. Protons on N, O, S and halogens are free to move, so the names are of the starting forms.", "total_charge": 0, "method": {"search": "A learned potential (OrbMol-v2), with a correction for the solvent that we fitted to DFT, searched at random for the complexes, intermediates and saddles, with protons passing directly or by way of the other molecules. It kept only paths on which the named etchant breaks the named bond, though a water may bind the centre too, and which leave the cluster's other bonds whole. So an attack by another of the molecules, on another bond or on a capping group may be faster. Most of that search ran on a quicker network that we taught to copy the potential, which then refined the lowest. All structures are closed shells, so no path by way of radicals, or of the solid's own electrons and holes, was searched.", "structures_and_vibrations": "B3LYP-D4 in PySCF, in a C-PCM continuum of water with SMD's radii (but at least 2 Å for metals), then converged the lowest candidates, followed each saddle downhill to both its ends by relaxations in short steps, and gave the vibrations, by differences of its forces. Its basis is def2-SVP on H to F, and def2-TZVP on heavier atoms without the main groups' f functions, with diffuse functions on N, chalcogens and halogens. Every structure, vibration and energy here is from DFT or beyond. ", "energies": "Final energies are single points by PySCF, in the def2-TZVPD basis with density fitting, in SMD's continuum of water at 25 °C, with SMD18's radii for Br and I and at least 2 Å for each metal. Elements past Kr have def2's scalar-relativistic core potentials, and there is no other relativity, no spin–orbit coupling and no counterpoise correction. The second continuum is C-PCM, with 1.2 times the van der Waals radii (1.32 Å for H, and at least 2.4 Å for metals) and no surface tensions. The values in a vacuum are on the same structures. There most ions with two or more negative charges don't bind their last electrons, which only the basis holds in. CCSD(T) is a composite estimate of its basis limit in a vacuum, with ωB97M-V's solvation energy added: Hartree–Fock in quadruple zeta, MP2's correlation extrapolated from triple and quadruple zeta (both by PySCF), and Psi4's DLPNO-CCSD(T) less its local MP2 in triple zeta, with its normal cut-offs, but for a tight one on pairs and looser ones on triples. The bases are jun-cc-pV(n+d)Z for H, B to F and Al to Cl, cc-pwCVnZ for the d block, and aug-cc-pwCVnZ less its highest diffuse shell for the heavier p block, with core potentials from Cu on. The d block's outer cores and the heavier p block's d shells are correlated, and other cores are frozen. On 14 small reactions of ours, the local approximation was 0.014 eV (0.6% of their mean size) from canonical CCSD(T) on average, and at most 0.04 eV (3%), and bound every complex a little too weakly.", "charges_and_bond_orders": "Charges, Wiberg's bond orders (both in intrinsic atomic orbitals) and frontier levels are ωB97M-V's in SMD. Atoms are numbered by their lines in that point's own structure, and angles are in degrees.", "free_energies": "A free energy adds to each method's energy the zero-point and thermal terms of a rigid rotor and harmonic oscillator, with Grimme's free-rotor entropy for soft modes, at 1 mol/L. Each state is the lowest arrangement that was found for it, with no symmetry number or entropy of conformers, so values are for one bond. Changes of conformer and of hydrogen bonds, the moves of protons away from an intermediate's centre or within the reactants' and products' complexes, and a metal's uptake of water are all taken to be fast.", "barriers_and_rates": "The barrier is the largest rise in free energy along the path, from the separate reactants, their complex, or any intermediate that is reached before that rise's top. B3LYP-D4, with estimated thermal terms, judges which minima off the path are so reached. But where such a minimum seemed deep enough to raise the barrier, and its way in lay within about 30 kJ/mol of that top, ωB97M-V at 25 °C settles it for all methods. Every method's barrier is along the path that is lowest by ωB97M-V, which needn't be its own lowest. Rates are Eyring's, with no tunnelling or recrossing. The continuum is that of pure water at 25 °C at every temperature, which is a rough stand-in for a hot or concentrated bath, and its own entropy is counted in the energy. Bringing molecules together costs a gas's entropy here, so a barrier from the separate reactants probably grows too fast with temperature, by roughly 15 kJ/mol in 100 K, and these rates give no reliable activation energy."}, "known_errors": "These calculations missed their check against measurements, in every method. On 31 measured rates of molecules in water, ωB97M-V's barriers are 13 kJ/mol (17%) off on average, which is over a hundredfold in rate. It orders 49 of 53 clearly different pairs of molecules' rates rightly, but its differences are about as far off as the measured ones are large. Against 19 etch rates of Si, Ge and their compounds, each taken as one site's barrier, it's 27 kJ/mol (30%) off, and orders only 16 of 21 clear pairs rightly, so it doesn't predict selectivities. Its 22 activation energies are 30 kJ/mol (51%) too low on average. No molecule tested an oxidation, fluoride's attack on Si, or any bond of Si or Ge but Si–O, and nothing tested HfO₂, ZrO₂, a low-k film or any III–V compound but AlN. For Si–O bonds, ωB97M-V's barriers are 13 kJ/mol (19%) too high on average for four methylsiloxanes with H₃O⁺ and OH⁻, but 30 (30%) too low against six etch rates of silica. In our own tests, three new searches in place of the one, with an earlier and less thorough way of following them up, moved 102 barriers by 4 kJ/mol (6%) on average, 13 of them by over 10, and by at most 26. Converging and vibrating the structures again in a triple-zeta basis on every atom moved 21 smaller cases' barriers by 1.2 kJ/mol (1.4%) on average, and by at most 4. The forces leave out the grid's response. Adding it, on a finer grid, moved 34 structures' free energies by 0.3 kJ/mol on average (0.4% of a typical barrier), and by at most 3.", "separate_reactants": {"about": "The zero of every level is the cluster alone at 1 mol/L, and the etchant together with its waters at 18.4 mol/L, which is pure water's 55.3 shared among such clusters, each in the continuum.", "cluster": {"centre": "Si2", "centre's_charge": 1.97, "centre's_neighbours": [{"atoms": "Si2–O5", "group": "O(Si), which leaves", "length_ang": 1.618, "bond_order": 0.72, "charge": -1.03, "hydrogen_bonds_accepted": 0}, {"atoms": "Si2–O1", "group": "OH", "length_ang": 1.633, "bond_order": 0.75, "charge": -0.91, "hydrogen_bonds_accepted": 0, "angle_from_the_leaving_atom": 112}, {"atoms": "Si2–O3", "group": "OH", "length_ang": 1.638, "bond_order": 0.75, "charge": -0.92, "hydrogen_bonds_accepted": 0, "angle_from_the_leaving_atom": 105}, {"atoms": "Si2–O4", "group": "OH", "length_ang": 1.633, "bond_order": 0.75, "charge": -0.91, "hydrogen_bonds_accepted": 0, "angle_from_the_leaving_atom": 112}], "highest_filled_eV": -11.136, "lowest_empty_eV": 0.59}, "etchant_with_its_waters": {"molecules": "3 H₂O", "highest_filled_eV": -11.383}}, "mechanism": "associative: the centre takes a new group, and the bond breaks afterwards", "lowest_path_found": [{"point": "the reactants' complex", "molecules": "Si₂H₆O₄ + 3 H₂O", "free_energy_at_25_C_kJ_per_mol": {"ωB97M-V": 12.8, "PBE0-D3(BJ)": 7.7, "r²SCAN-D4": 5.5, "LC-ωPBE-D3(BJ)": 16.2, "CCSD(T)": 15.7, "ωB97M-V in C-PCM": 9.1}, "energy_without_thermal_terms_by_ωB97M-V_kJ_per_mol": -45.0, "centre": "Si2", "centre's_charge": 1.95, "centre's_neighbours": [{"atoms": "Si2–O5", "group": "O(Si), which leaves", "length_ang": 1.619, "bond_order": 0.73, "charge": -1.02, "hydrogen_bonds_accepted": 0}, {"atoms": "Si2–O1", "group": "OH", "length_ang": 1.653, "bond_order": 0.7, "charge": -0.89, "hydrogen_bonds_accepted": 1, "angle_from_the_leaving_atom": 110}, {"atoms": "Si2–O3", "group": "OH", "length_ang": 1.628, "bond_order": 0.77, "charge": -0.94, "hydrogen_bonds_accepted": 0, "angle_from_the_leaving_atom": 108}, {"atoms": "Si2–O4", "group": "OH", "length_ang": 1.629, "bond_order": 0.77, "charge": -0.94, "hydrogen_bonds_accepted": 0, "angle_from_the_leaving_atom": 108}]}, {"point": "saddle 1", "what": "Between the two ends of its descents, Si2–O9 forms.", "unstable_mode_per_cm": "104i", "that_mode_mostly_changes": ["Si2–O9"], "free_energy_at_25_C_kJ_per_mol": {"ωB97M-V": 54.6, "PBE0-D3(BJ)": 56.2, "r²SCAN-D4": 50.4, "LC-ωPBE-D3(BJ)": 60.0, "CCSD(T)": 60.9, "ωB97M-V in C-PCM": 53.6}, "energy_without_thermal_terms_by_ωB97M-V_kJ_per_mol": -8.7, "centre": "Si2", "centre's_charge": 1.9, "centre's_neighbours": [{"atoms": "Si2–O5", "group": "O(Si), which leaves", "length_ang": 1.676, "bond_order": 0.64, "charge": -1.04, "hydrogen_bonds_accepted": 0}, {"atoms": "Si2–O1", "group": "OH", "length_ang": 1.668, "bond_order": 0.69, "charge": -0.88, "hydrogen_bonds_accepted": 1, "angle_from_the_leaving_atom": 99}, {"atoms": "Si2–O3", "group": "OH", "length_ang": 1.654, "bond_order": 0.73, "charge": -0.91, "hydrogen_bonds_accepted": 0, "angle_from_the_leaving_atom": 100}, {"atoms": "Si2–O4", "group": "OH", "length_ang": 1.649, "bond_order": 0.74, "charge": -0.91, "hydrogen_bonds_accepted": 0, "angle_from_the_leaving_atom": 98}, {"atoms": "Si2–O9", "group": "OH₂", "length_ang": 2.22, "bond_order": 0.23, "charge": -0.73, "hydrogen_bonds_accepted": 0, "angle_from_the_leaving_atom": 178}]}, {"point": "intermediate 1", "what": "an adduct", "molecules": "Si₂H₈O₅ + 2 H₂O", "free_energy_at_25_C_kJ_per_mol": {"ωB97M-V": 53.6, "PBE0-D3(BJ)": 54.0, "r²SCAN-D4": 47.8, "LC-ωPBE-D3(BJ)": 57.5, "CCSD(T)": 59.8, "ωB97M-V in C-PCM": 53.6}, "energy_without_thermal_terms_by_ωB97M-V_kJ_per_mol": -11.2, "centre": "Si2", "centre's_charge": 1.89, "centre's_neighbours": [{"atoms": "Si2–O5", "group": "O(Si), which leaves", "length_ang": 1.698, "bond_order": 0.62, "charge": -1.04, "hydrogen_bonds_accepted": 0}, {"atoms": "Si2–O1", "group": "OH", "length_ang": 1.677, "bond_order": 0.68, "charge": -0.89, "hydrogen_bonds_accepted": 1, "angle_from_the_leaving_atom": 97}, {"atoms": "Si2–O3", "group": "OH", "length_ang": 1.663, "bond_order": 0.72, "charge": -0.92, "hydrogen_bonds_accepted": 0, "angle_from_the_leaving_atom": 97}, {"atoms": "Si2–O4", "group": "OH", "length_ang": 1.659, "bond_order": 0.72, "charge": -0.91, "hydrogen_bonds_accepted": 0, "angle_from_the_leaving_atom": 95}, {"atoms": "Si2–O9", "group": "OH₂", "length_ang": 2.044, "bond_order": 0.31, "charge": -0.71, "hydrogen_bonds_accepted": 0, "angle_from_the_leaving_atom": 178}]}, {"point": "saddle 2", "what": "Between the two ends of its descents, Si2–O5 breaks, H17 moves from O7 to O9, H18 moves from O8 to O5 and H20 moves from O9 to O8.", "unstable_mode_per_cm": "588i", "that_mode_mostly_changes": ["O9–H20", "O8–H20"], "free_energy_at_25_C_kJ_per_mol": {"ωB97M-V": 95.1, "PBE0-D3(BJ)": 88.5, "r²SCAN-D4": 78.2, "LC-ωPBE-D3(BJ)": 93.8, "CCSD(T)": 107.0, "ωB97M-V in C-PCM": 105.2}, "energy_without_thermal_terms_by_ωB97M-V_kJ_per_mol": 30.0, "centre": "Si2", "centre's_charge": 1.86, "centre's_neighbours": [{"atoms": "Si2–O5", "group": "O(Si), which leaves", "length_ang": 1.81, "bond_order": 0.49, "charge": -1.0, "hydrogen_bonds_accepted": 1}, {"atoms": "Si2–O1", "group": "OH", "length_ang": 1.686, "bond_order": 0.69, "charge": -0.93, "hydrogen_bonds_accepted": 0, "angle_from_the_leaving_atom": 90}, {"atoms": "Si2–O3", "group": "OH", "length_ang": 1.684, "bond_order": 0.68, "charge": -0.91, "hydrogen_bonds_accepted": 0, "angle_from_the_leaving_atom": 88}, {"atoms": "Si2–O4", "group": "OH", "length_ang": 1.751, "bond_order": 0.59, "charge": -0.96, "hydrogen_bonds_accepted": 0, "angle_from_the_leaving_atom": 178}, {"atoms": "Si2–O7", "group": "OH", "length_ang": 1.716, "bond_order": 0.62, "charge": -0.86, "hydrogen_bonds_accepted": 1, "angle_from_the_leaving_atom": 88}], "other_changing_bonds": [{"atoms": "O5–H18", "length_ang": 1.561, "bond_order": 0.17}, {"atoms": "O7–H17", "length_ang": 1.564, "bond_order": 0.17}, {"atoms": "O8–H18", "length_ang": 1.024, "bond_order": 0.67}, {"atoms": "O8–H20", "length_ang": 1.207, "bond_order": 0.42}, {"atoms": "O9–H17", "length_ang": 1.021, "bond_order": 0.67}, {"atoms": "O9–H20", "length_ang": 1.21, "bond_order": 0.42}]}, {"point": "the products' complex", "molecules": "SiH₄O₄ + SiH₄O + 2 H₂O", "free_energy_at_25_C_kJ_per_mol": {"ωB97M-V": 29.3, "PBE0-D3(BJ)": 24.4, "r²SCAN-D4": 22.4, "LC-ωPBE-D3(BJ)": 33.1, "CCSD(T)": 33.2, "ωB97M-V in C-PCM": 32.3}, "energy_without_thermal_terms_by_ωB97M-V_kJ_per_mol": -32.8, "centre": "Si2", "centre's_charge": 1.94, "centre's_neighbours": [{"atoms": "Si2–O5", "group": "OH(Si), which leaves", "length_ang": 3.572, "bond_order": 0, "charge": -0.9, "hydrogen_bonds_accepted": 1}, {"atoms": "Si2–O1", "group": "OH", "length_ang": 1.64, "bond_order": 0.75, "charge": -0.94, "hydrogen_bonds_accepted": 0}, {"atoms": "Si2–O3", "group": "OH", "length_ang": 1.636, "bond_order": 0.75, "charge": -0.94, "hydrogen_bonds_accepted": 0}, {"atoms": "Si2–O4", "group": "OH", "length_ang": 1.636, "bond_order": 0.75, "charge": -0.94, "hydrogen_bonds_accepted": 0}, {"atoms": "Si2–O8", "group": "OH", "length_ang": 1.635, "bond_order": 0.75, "charge": -0.92, "hydrogen_bonds_accepted": 0}]}], "barrier": {"at_25_C_kJ_per_mol": {"ωB97M-V": 95.1, "PBE0-D3(BJ)": 88.5, "r²SCAN-D4": 78.2, "LC-ωPBE-D3(BJ)": 93.8, "CCSD(T)": 107.0, "ωB97M-V in C-PCM": 105.2}, "range_over_the_methods_kJ_per_mol": 28.8, "that_range_as_percent_of_ωB97M-V's_barrier": 30, "by_ωB97M-V_it_runs": "from the separate reactants to saddle 2", "its_parts_by_ωB97M-V_kJ_per_mol": {"energy_in_a_vacuum": 37.2, "the_continuum": -7.2, "zero_point_energy": 10.3, "thermal_enthalpy": -10.5, "minus_T_times_entropy": 65.3}, "the_same_rise_by_the_structures'_B3LYP-D4_kJ_per_mol": 100.8}, "rates": [{"celsius": 25, "barrier_by_ωB97M-V_kJ_per_mol": 95.1, "log10_of_the_rate_per_second_in_pure_water": {"ωB97M-V": -3.9, "PBE0-D3(BJ)": -2.7, "r²SCAN-D4": -0.9, "LC-ωPBE-D3(BJ)": -3.6, "CCSD(T)": -6.0, "ωB97M-V in C-PCM": -5.6}}, {"celsius": 80, "barrier_by_ωB97M-V_kJ_per_mol": 106.8, "log10_of_the_rate_per_second_in_pure_water": {"ωB97M-V": -2.9, "PBE0-D3(BJ)": -1.9, "r²SCAN-D4": -0.4, "LC-ωPBE-D3(BJ)": -2.7, "CCSD(T)": -4.7, "ωB97M-V in C-PCM": -4.4}}, {"celsius": 160, "barrier_by_ωB97M-V_kJ_per_mol": 123.7, "log10_of_the_rate_per_second_in_pure_water": {"ωB97M-V": -2.0, "PBE0-D3(BJ)": -1.2, "r²SCAN-D4": 0.1, "LC-ωPBE-D3(BJ)": -1.8, "CCSD(T)": -3.4, "ωB97M-V in C-PCM": -3.2}}], "another_path": {"mechanism": "associative: the centre takes a new group, and the bond breaks afterwards", "points": ["the reactants' complex", "saddle 1", "intermediate 1", {"point": "saddle 3", "what": "Between the two ends of its descents, H16 moves from O3 to O9, H18 moves from O8 to O5 and H20 moves from O9 to O8.", "unstable_mode_per_cm": "630i", "that_mode_mostly_changes": ["O8–H20", "O9–H20"], "free_energy_at_25_C_kJ_per_mol": {"ωB97M-V": 97.1, "PBE0-D3(BJ)": 91.3, "r²SCAN-D4": 80.3, "LC-ωPBE-D3(BJ)": 96.3, "CCSD(T)": 109.0, "ωB97M-V in C-PCM": 106.1}, "energy_without_thermal_terms_by_ωB97M-V_kJ_per_mol": 31.4, "centre": "Si2", "centre's_charge": 1.86, "centre's_neighbours": [{"atoms": "Si2–O5", "group": "O(Si), which leaves", "length_ang": 1.791, "bond_order": 0.49, "charge": -1.0, "hydrogen_bonds_accepted": 1}, {"atoms": "Si2–O1", "group": "OH", "length_ang": 1.685, "bond_order": 0.68, "charge": -0.91, "hydrogen_bonds_accepted": 0, "angle_from_the_leaving_atom": 88}, {"atoms": "Si2–O3", "group": "OH", "length_ang": 1.718, "bond_order": 0.62, "charge": -0.86, "hydrogen_bonds_accepted": 1, "angle_from_the_leaving_atom": 88}, {"atoms": "Si2–O4", "group": "OH", "length_ang": 1.762, "bond_order": 0.59, "charge": -0.96, "hydrogen_bonds_accepted": 0, "angle_from_the_leaving_atom": 178}, {"atoms": "Si2–O7", "group": "OH", "length_ang": 1.688, "bond_order": 0.69, "charge": -0.93, "hydrogen_bonds_accepted": 0, "angle_from_the_leaving_atom": 87}], "other_changing_bonds": [{"atoms": "O3–H16", "length_ang": 1.567, "bond_order": 0.17}, {"atoms": "O5–H18", "length_ang": 1.564, "bond_order": 0.16}, {"atoms": "O8–H18", "length_ang": 1.023, "bond_order": 0.67}, {"atoms": "O8–H20", "length_ang": 1.219, "bond_order": 0.41}, {"atoms": "O9–H16", "length_ang": 1.022, "bond_order": 0.67}, {"atoms": "O9–H20", "length_ang": 1.201, "bond_order": 0.43}]}, {"point": "intermediate 2", "what": "an adduct", "molecules": "Si₂H₈O₅ + 2 H₂O", "free_energy_at_25_C_kJ_per_mol": {"ωB97M-V": 77.8, "PBE0-D3(BJ)": 78.9, "r²SCAN-D4": 72.6, "LC-ωPBE-D3(BJ)": 81.1, "CCSD(T)": 85.5, "ωB97M-V in C-PCM": 77.4}, "energy_without_thermal_terms_by_ωB97M-V_kJ_per_mol": 10.2, "centre": "Si2", "centre's_charge": 1.88, "centre's_neighbours": [{"atoms": "Si2–O5", "group": "OH(Si), which leaves", "length_ang": 1.976, "bond_order": 0.33, "charge": -0.84, "hydrogen_bonds_accepted": 0}, {"atoms": "Si2–O1", "group": "OH", "length_ang": 1.679, "bond_order": 0.67, "charge": -0.88, "hydrogen_bonds_accepted": 1, "angle_from_the_leaving_atom": 85}, {"atoms": "Si2–O3", "group": "OH", "length_ang": 1.716, "bond_order": 0.65, "charge": -0.95, "hydrogen_bonds_accepted": 0, "angle_from_the_leaving_atom": 178}, {"atoms": "Si2–O4", "group": "OH", "length_ang": 1.67, "bond_order": 0.69, "charge": -0.9, "hydrogen_bonds_accepted": 0, "angle_from_the_leaving_atom": 81}, {"atoms": "Si2–O7", "group": "OH", "length_ang": 1.668, "bond_order": 0.71, "charge": -0.92, "hydrogen_bonds_accepted": 0, "angle_from_the_leaving_atom": 83}]}, {"point": "saddle 4", "what": "Between the two ends of its descents, Si2–O5 breaks.", "unstable_mode_per_cm": "155i", "that_mode_mostly_changes": ["Si2–O5"], "free_energy_at_25_C_kJ_per_mol": {"ωB97M-V": 73.4, "PBE0-D3(BJ)": 76.1, "r²SCAN-D4": 69.8, "LC-ωPBE-D3(BJ)": 79.4, "CCSD(T)": 81.5, "ωB97M-V in C-PCM": 71.9}, "energy_without_thermal_terms_by_ωB97M-V_kJ_per_mol": 13.3, "note": "By ωB97M-V, with the thermal terms, it lies under a neighbouring minimum, and so is no barrier from that side.", "centre": "Si2", "centre's_charge": 1.91, "centre's_neighbours": [{"atoms": "Si2–O5", "group": "OH(Si), which leaves", "length_ang": 2.257, "bond_order": 0.2, "charge": -0.87, "hydrogen_bonds_accepted": 0}, {"atoms": "Si2–O1", "group": "OH", "length_ang": 1.663, "bond_order": 0.69, "charge": -0.88, "hydrogen_bonds_accepted": 1, "angle_from_the_leaving_atom": 81}, {"atoms": "Si2–O3", "group": "OH", "length_ang": 1.684, "bond_order": 0.69, "charge": -0.94, "hydrogen_bonds_accepted": 0, "angle_from_the_leaving_atom": 178}, {"atoms": "Si2–O4", "group": "OH", "length_ang": 1.655, "bond_order": 0.72, "charge": -0.9, "hydrogen_bonds_accepted": 0, "angle_from_the_leaving_atom": 77}, {"atoms": "Si2–O7", "group": "OH", "length_ang": 1.653, "bond_order": 0.73, "charge": -0.91, "hydrogen_bonds_accepted": 0, "angle_from_the_leaving_atom": 79}]}, "the products' complex"], "barrier_at_25_C_kJ_per_mol": {"ωB97M-V": 97.1, "PBE0-D3(BJ)": 91.3, "r²SCAN-D4": 80.3, "LC-ωPBE-D3(BJ)": 96.3, "CCSD(T)": 109.0, "ωB97M-V in C-PCM": 106.1}}, "net_reaction": {"about": "That bond's reaction with the neutral reagent, between separate molecules in the continuum with no explicit water, each at 1 mol/L but for water, which is pure. Against eight measured equilibria, ωB97M-V's net reactions are 28 kJ/mol (109%) too favourable for the four in which HF replaces a borate's OH, and 6 (47%) off on average for the rest.", "smiles": "O + O[Si](O)(O)O[SiH3] >> O[SiH3] + O[Si](O)(O)O", "free_energy_at_25_C_kJ_per_mol": {"ωB97M-V": 4.7, "PBE0-D3(BJ)": 5.0, "r²SCAN-D4": 3.9, "LC-ωPBE-D3(BJ)": 6.6, "CCSD(T)": 7.1, "ωB97M-V in C-PCM": 5.4}, "energy_without_thermal_terms_by_ωB97M-V_kJ_per_mol": 17.2}, "other_saddles_or_held_points": {"about": "These are the structures' own B3LYP-D4 energies, with no thermal terms, above the reactants' complex. None is on the paths above.", "list": [{"between": ["intermediate 1", "an adduct"], "is_a_saddle": true, "energy_kJ_per_mol": 84.1, "changing_bonds_ang": ["O–H 1.26", "O–H 1.03", "O–H 1.16", "O–H 1.52"]}, {"between": ["the reactants' complex", "an adduct"], "is_a_saddle": true, "energy_kJ_per_mol": 87.5, "changing_bonds_ang": ["O–H 1.53", "O–H 1.03", "O–H 1.28", "O–H 1.15"]}, {"between": ["intermediate 2", "an adduct"], "is_a_saddle": true, "energy_kJ_per_mol": 91.4, "changing_bonds_ang": ["O–H 1.56", "O–H 1.20", "O–H 1.22", "O–H 1.02"]}, {"between": ["the products' complex", "an adduct"], "is_a_saddle": true, "energy_kJ_per_mol": 98.2, "changing_bonds_ang": ["O–H 1.60", "O–H 1.23", "O–H 1.19"]}]}, "starts_in_the_search": 11325, "series": ["Si–OSiH₃, with OH or F on the centre, in which what changes is the number of F groups on the centre", "Si–OSiH₃, with OH or OSiH₃ on the centre, in which what changes is the number of OSiH₃ groups on the centre", "Si(OH)₂–OSiH₃, with OH or O⁻ on the centre, in which what changes is the number of O⁻ groups on the centre", "Si(OH)₃ bound to another Si through O, in which what changes is the group that leaves", "Si–OSiH₃, with OH or CH₃ on the centre, in which what changes is the number of CH₃ groups on the centre", "Si–OSiH₃, with OH or H on the centre, in which what changes is the number of H groups on the centre", "Si–OSiH₃, with OH or NH₂ on the centre, in which what changes is the number of NH₂ groups on the centre", "Si(OH)₃ bound to SiH₃ through a bridge, in which what changes is the bridge", "Si(OH)₃–OSiH₃ with each etchant"], "structures_ang": {"the separate cluster": ["O -1.291 1.929 0.038", "Si -0.788 0.436 0.470", "O 0.247 0.451 1.739", "O -2.203 -0.311 0.795", "O 0.019 -0.307 -0.720", "Si 1.414 -0.958 -1.309", "H -0.630 2.605 -0.171", "H -0.037 0.858 2.571", "H -2.192 -1.245 1.052", "H 2.207 0.100 -1.977", "H 2.203 -1.549 -0.201", "H 1.050 -2.008 -2.287"], "the reactants' complex": ["O 1.103 -0.899 -0.837", "Si -0.475 -0.642 -0.420", "O -0.810 0.890 -0.858", "O -0.723 -0.939 1.162", "O -1.432 -1.637 -1.266", "Si -2.762 -2.608 -1.314", "O 2.909 1.213 -0.486", "O 0.808 2.573 0.549", "O 0.272 0.996 2.749", "H 1.516 -1.737 -0.574", "H -0.305 1.609 -0.402", "H -0.346 -0.285 1.812", "H -2.610 -3.529 -2.463", "H -2.869 -3.384 -0.055", "H -3.978 -1.779 -1.492", "H 1.665 2.244 0.171", "H 2.343 0.434 -0.684", "H 0.830 3.540 0.491", "H 3.241 1.510 -1.347", "H 1.101 0.767 3.197", "H 0.523 1.664 2.068"], "saddle 1": ["O -0.721 0.899 -0.704", "Si -0.117 -0.653 -0.811", "O 0.339 -1.152 -2.320", "O 0.659 -1.241 0.519", "O -1.546 -1.514 -0.646", "Si -2.291 -2.491 0.438", "O 2.485 2.144 0.883", "O -0.140 2.455 1.524", "O 1.797 0.441 -1.071", "H -1.691 0.915 -0.715", "H -0.292 -1.768 -2.722", "H 1.579 -0.980 0.664", "H -2.428 -1.822 1.757", "H -3.643 -2.806 -0.086", "H -1.540 -3.758 0.623", "H 2.955 1.688 1.597", "H 1.580 2.331 1.240", "H -0.405 1.943 0.725", "H -0.479 3.351 1.375", "H 1.831 0.928 -1.909", "H 2.066 1.092 -0.363"], "intermediate 1": ["O -0.753 0.926 -0.655", "Si -0.073 -0.601 -0.802", "O 0.318 -1.111 -2.336", "O 0.651 -1.262 0.535", "O -1.520 -1.476 -0.651", "Si -2.206 -2.510 0.413", "O 2.458 2.001 0.917", "O -0.124 2.634 1.425", "O 1.683 0.419 -1.032", "H -1.721 0.880 -0.603", "H -0.344 -1.714 -2.705", "H 1.575 -1.039 0.714", "H -2.315 -1.910 1.769", "H -3.572 -2.827 -0.073", "H -1.437 -3.777 0.521", "H 2.836 1.497 1.654", "H 1.571 2.311 1.233", "H -0.401 2.068 0.665", "H -0.366 3.537 1.170", "H 1.746 0.918 -1.862", "H 1.993 1.035 -0.295"], "saddle 2": ["O -1.232 1.707 0.484", "Si -0.261 1.097 -0.752", "O -0.811 0.688 -2.290", "O 0.119 2.715 -1.302", "O -0.674 -0.590 -0.240", "Si -1.088 -1.878 -1.174", "O 1.374 0.756 -0.359", "O -0.133 -1.194 2.202", "O 2.085 -0.318 1.875", "H -1.663 1.022 1.014", "H -0.752 1.418 -2.922", "H 0.219 3.359 -0.588", "H -0.081 -2.177 -2.223", "H -1.156 -3.051 -0.262", "H -2.420 -1.728 -1.811", "H 1.948 1.507 -0.573", "H 1.896 0.104 0.964", "H -0.459 -0.964 1.259", "H -0.641 -0.647 2.824", "H 1.004 -0.792 2.142", "H 2.728 -1.032 1.732"], "the products' complex": ["O -0.698 1.257 2.015", "Si -1.544 -0.072 1.561", "O -0.554 -1.369 1.438", "O -2.391 0.186 0.185", "O -0.532 0.748 -1.765", "Si -0.023 -0.419 -2.831", "O 2.031 -0.943 0.583", "O -2.706 -0.379 2.669", "O 1.227 1.611 0.075", "H 0.029 1.540 1.411", "H 0.383 -1.241 1.157", "H -1.841 0.405 -0.604", "H 0.774 -1.460 -2.133", "H 0.805 0.173 -3.910", "H -1.250 -1.016 -3.404", "H 0.153 1.169 -1.179", "H 2.221 -1.451 -0.223", "H -2.437 -0.664 3.554", "H 1.880 2.318 -0.046", "H 1.731 0.780 0.243", "H 2.742 -1.170 1.203"], "saddle 3": ["O 1.433 -1.974 0.624", "Si 0.652 -0.996 -0.504", "O -1.065 -0.947 -0.546", "O 0.724 -2.311 -1.675", "O 0.595 0.292 0.739", "Si 0.676 0.157 2.374", "O 1.462 0.104 -1.495", "O -0.356 2.524 -0.105", "O -2.343 1.291 -0.685", "H 1.615 -2.865 0.295", "H -1.444 -1.622 -1.128", "H 0.352 -2.115 -2.546", "H 2.054 -0.100 2.862", "H 0.234 1.463 2.932", "H -0.225 -0.898 2.903", "H -1.926 0.361 -0.615", "H 1.728 -0.274 -2.345", "H 0.155 1.698 0.216", "H 0.097 2.849 -0.900", "H -1.410 2.000 -0.421", "H -3.011 1.361 0.018"], "intermediate 2": ["O 1.423 -0.598 -0.209", "Si 0.894 0.919 0.277", "O 2.422 1.649 -0.005", "O 0.764 1.247 1.909", "O -0.824 0.007 0.623", "Si -1.324 -0.624 2.103", "O -0.017 1.814 -0.796", "O -2.109 -0.770 -1.454", "O 0.132 -2.104 -2.120", "H 2.362 -0.598 -0.453", "H 2.497 2.585 0.225", "H 1.567 1.601 2.318", "H -2.444 -1.534 1.768", "H -1.808 0.449 2.995", "H -0.225 -1.387 2.727", "H -2.296 -0.037 -2.061", "H 0.516 2.411 -1.340", "H -1.364 -0.257 -0.208", "H -1.362 -1.279 -1.868", "H 0.550 -1.912 -2.973", "H 0.646 -1.582 -1.457"], "saddle 4": ["O 1.452 -0.543 -0.185", "Si 1.011 1.009 0.214", "O 2.496 1.736 -0.107", "O 0.780 1.349 1.816", "O -0.932 -0.046 0.669", "Si -1.331 -0.635 2.173", "O -0.014 1.769 -0.836", "O -2.193 -0.956 -1.451", "O 0.191 -2.045 -2.140", "H 2.398 -0.628 -0.385", "H 2.585 2.677 0.101", "H 1.554 1.714 2.270", "H -2.443 -1.601 1.985", "H -1.787 0.457 3.063", "H -0.176 -1.333 2.780", "H -1.388 -1.373 -1.854", "H 0.437 2.351 -1.466", "H -1.453 -0.362 -0.131", "H -2.440 -0.238 -2.054", "H 0.574 -1.790 -2.993", "H 0.679 -1.511 -1.470"]}, "run_times": ["search by a learned potential (OrbMol-v2) plus a model of solvation, 3 runs (9 to 21 atoms): 74 to 1,082 s each on 16 vCPUs (AMD EPYC, Intel Xeon).", "convergence of saddles, with the descents to their ends, by B3LYP-D4 in C-PCM water, in PySCF, 8 runs (21 atoms): 283 to 537 s each on 8 vCPUs (AMD EPYC, Intel Xeon).", "relaxation of the lowest candidates by B3LYP-D4 in C-PCM water, in PySCF, 4 runs (21 atoms): 265 to 363 s each on 8 vCPUs (AMD EPYC, Intel Xeon).", "vibrations by B3LYP-D4 in C-PCM water, in PySCF, 8 runs (21 atoms): 243 to 544 s each on 16 vCPUs (AMD EPYC, Intel Xeon).", "def2-TZVPD single points in PySCF, in four functionals in SMD water, and in ωB97M-V also in C-PCM and a vacuum, 17 runs (3 to 21 atoms): 18 to 537 s each on 4 vCPUs (AMD EPYC, Intel Xeon).", "relaxation of the lowest candidates by B3LYP-D4 in C-PCM water, in PySCF, 5 runs (3 to 12 atoms): 17 to 195 s each on 4 vCPUs (AMD EPYC).", "vibrations by B3LYP-D4 in C-PCM water, in PySCF, 5 runs (3 to 12 atoms): 7 to 177 s each on 4 vCPUs (AMD EPYC, Intel Xeon).", "search by a learned potential (OrbMol-v2) plus a model of solvation, 3 runs (3 to 9 atoms): 10 to 208 s each on 4 vCPUs (AMD EPYC)."]}